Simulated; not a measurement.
{"formula": "SrRh2P2", "space_group": "P3_221", "property": "band gap", "method": {"name": "HSE06, without phonons or spin–orbit coupling, but for the values that name the coupling", "program": "our DFT code", "known_error": "In our tests on 13 compounds of Ru, Rh or Os without moments, to which it gave under 2.3 eV, HSE06's gap was always wider than the measured one, by 0.35 eV on average."}, "notes": ["HSE06's band edges were sought on its k-mesh, at points where the ground state's bands lie at or near their edges, and where its own levels pointed to a narrower gap. So a place that symmetry doesn't fix is usually taken from those bands, and is only rough.", "The change that spin–orbit coupling makes to the gap is from HSE06 made self-consistent with it.", "Coordinates of k are in the reciprocal axes of the conventional cell."], "structure": {"cell": {"a": 6.732, "c": 7.057}, "sites": [["Sr", "3a", 0.4005, 0, "2/3"], ["Rh", "3a", 0.8722, 0, "2/3"], ["Rh", "3b", 0.4838, 0, "1/6"], ["P", "6c", 0.1195, 0.7817, 0.0415]], "relaxed_in": "r²SCAN", "starting_structure": "a calculated one from the Open Quantum Materials Database"}, "values": {"band_gap_eV": 0.43, "gap_type": "indirect", "valence_top_at": "near k = (0.3, 0, 0.04)", "conduction_bottom_at": "Γ", "least_direct_gap_eV": 0.6, "least_direct_gap_at": "near k = (0.24, 0, 0.09)", "band_gap_with_spin_orbit_eV": 0.41, "conduction_bottom_with_spin_orbit_at": "near k = (0.02, 0, 0)", "least_direct_gap_with_spin_orbit_eV": 0.56}, "ground_state": {"method": "r²SCAN", "program": "our DFT code", "energy_above_hull_meV_per_atom": 0, "band_gap_eV": 0.18, "magnetic_order": "none"}, "notes_on_the_results": {"notes": ["The remaining notes are on the crystal's structure and ground state.", "An estimate puts this formula's other structure higher. It rests on a stored DFT result in ABINIT's r²SCAN, shifted by a fit to the scale of our DFT code's r²SCAN. Only the shift depends on a structure that a learned potential relaxed."]}, "run_times": {"this_property": ["Our DFT code, HSE06 single point with band energies, 6 runs (15 atoms): from 45 s (36 k-points, bands at 11 k-points) to 1.7 min (36 k-points, bands at 12 k-points) on 16 vCPUs, summing to 6.4 min.", "Our DFT code, r²SCAN+SOC single point with band energies (15 atoms, 4×4×4 k-mesh, with a search for the band edges over many further k-points): 46 s on 16 vCPUs (Intel Xeon).", "Our DFT code, HSE06+SOC single point with band energies, 3 runs (15 atoms, 36 k-points): from 3.5 min (bands at 4 k-points) to 6.6 min (bands at 11 k-points) on 32 vCPUs (AMD EPYC), summing to 14 min.", "Together these used 9.6 vCPU-hours."]}}